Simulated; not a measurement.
{"formula": "TiNiRhGa", "space_group": "F-43m", "property": "optical response and colour of a metal", "method": {"name": "r²SCAN", "program": "dft", "known_error": "In our tests on 21 metals, its reflectance near 633 nm missed the measured one by 4 percentage points in the median, but by 19 to 28 in copper, TiN and AuAl₂, and in an earlier test by 38 in VN."}, "notes": ["The spectrum is that of independent particles, without local fields or spin–orbit coupling. The free electrons' damping isn't calculated, but taken as 0.1 eV. The transitions between bands are smeared by 0.1 eV, and their lifetimes, which would smooth peaks and dips, are left out.", "A reflectance is a flat surface's at normal incidence, and the colour is that of its mirror reflection in daylight. They and ε are means over polarisations. The film is free-standing and has that mean ε, and the sunlight is AM1.5G. The sphere is far smaller than the wavelength, and a value for a range is a mean over photon energy. The dip is the lowest clear local minimum from 390 to 750 nm, and its place is only rough.", "These are the figures of the magnetic order that is given, and can change much with that order. The plasma energy and colour can be far off if the moments are false. Its magnetic order, with its orbitals, has less symmetry than the structure, and so adds to any difference between polarisations. Domains, or warmth, would average that part out.", "The remaining notes are on the crystal's structure and ground state.", "r²SCAN can give a metal moments that are too large, or that the real one lacks, and can choose the wrong order."], "structure": {"cell": {"a": 5.984}, "sites": [["Ti", "4a", 0, 0, 0], ["Ni", "4c", 0.25, 0.25, 0.25], ["Rh", "4d", 0.75, 0.75, 0.75], ["Ga", "4b", 0.5, 0.5, 0.5]], "relaxed_in": "r²SCAN", "starting_structure": "a calculated one from the Open Quantum Materials Database"}, "values": {"unscreened_plasma_energy_of_free_electrons_eV": null, "lowest_plasmon_eV": null, "interband_onset_eV": null, "reflectance_percent": {"450 nm": 47, "550 nm": 47, "633 nm": 50, "650 nm": 51}, "permittivity_at_633_nm": {"ε1": 7.7, "ε2": 21}, "dip_in_reflectance": {"wavelength_nm": 510, "reflectance_percent": 42}, "interband_ε2": {"0.5 eV": 138, "0.75 eV": 61, "1 eV": 28, "1.25 eV": 14, "1.5 eV": 17, "2 eV": 21, "3 eV": 23, "5 eV": 10}, "colour_CIELAB": {"L*": 74, "a*": 6, "b*": 0, "C*": 6}, "sunlight_absorbed_by_an_opaque_piece_percent": 48, "daylight_through_a_10_nm_film_percent": 25, "absorption_of_a_small_sphere_in_water_um2_per_um3": {"400 to 700 nm": 9.4, "700 to 1350 nm": 5.1}, "mean_interband_ε2_from_800_to_2500_nm": 44}, "ground_state": {"method": "r²SCAN", "program": "dft", "energy_above_hull_meV_per_atom": 53, "magnetic_order": "antiferromagnetic"}, "notes_on_the_results": {"notes": ["In this method it is a semimetal, whose few free carriers depend on how the Fermi level is smeared. Their plasma energy comes out about 0.9 eV (0.9 at 45° from b, 0.9 at 35° from a and 0.8 at 55° from c), which is too rough to count as a value, and the plasmon gets none either.", "Up to 8 eV, the mean ε₂ of the transitions between bands has local peaks of 140 at 0.5 eV, 24 at 1.8 eV and 24 at 3.7 eV. It is already over 1 at 0.3 eV, the lowest energy that is looked at, so no onset is given.", "Between 0.5 and 5 eV, a small sphere of it in water absorbs with its most prominent peak at 1.20 eV, where its cross-section for each volume is 7.9 μm² per μm³ and ε is 1.3 + 15i for the polarisation that absorbs most. By 5 eV that cross-section has risen further, to 52. The sphere's plasmon needs ε₁ near −3.5 and a small ε₂."]}, "run_times": {"this_property": ["r²SCAN single point with independent-particle optics (8 atoms, 2,048 k-points, 124 bands, k·p interpolation between the k-points, spin-polarised): 2.2 min on 16 vCPUs (AMD EPYC)."]}}